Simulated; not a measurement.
{"series": "One layer on BiTeBr (Te–Bi–Br from the bottom), antiparallel, on a common lattice", "what_changes": "the upper layer", "about": "These values are gathered from the members' own records, and the series may have further members that aren't given here. A pair of members is compared in the methods that have both. The methods disagree on it if two put it in opposite orders, each by more than any stated margin, and it's otherwise too close to tell if one is within that margin. Signs are counted likewise. A percentage is null where the mean size is within the margin. Agreement between methods doesn't show that they're right.", "quantities": [{"quantity": "the size of the change in the potential's step between the two hollow stackings, in mV", "methods_and_checks": ["Plane-wave PAW DFT in VASP, for free-standing layers with static nuclei, each in its method's own structure. Any values in HSE06 or the RPA are instead single points on the r²SCAN+rVV10 structures. Each layer's type of structure is assumed, and it may never have been made in that form. r²SCAN+rVV10's steps are 10% off measured ones in bilayers and 20% in thicker stacks, for BN and dichalcogenides. It puts MoS₂'s above those of WS₂, MoSe₂ and WSe₂, where the one study of all four puts it lowest. Barriers, binding energies and gaps weren't checked against measurements, and the one wall's width that was is 51% too large. "], "members": [{"member": "BiTeBr (Br–Bi–Te from the bottom)", "r²SCAN+rVV10": 34.1, "LDA": 29.8, "HSE06-D3(BJ)": 33.0}, {"member": "BiTeBr (Te–Bi–Br from the bottom)", "note": "Its HSE06 values are at 380 eV and 9×9 k-points, which is finer than in most cases.", "r²SCAN+rVV10": 0.6, "LDA": 19.8, "HSE06-D3(BJ)": 1.2}], "agreement": {"margin": 1.0, "all methods": {"on_each_member's_sign": {"agree": 1, "disagree": 0, "too_close_to_tell": 1}, "on_each_pair's_order": {"agree": 0, "disagree": 0, "too_close_to_tell": 1}}, "LDA against r²SCAN+rVV10": {"on_each_member's_sign": {"agree": 1, "disagree": 0, "too_close_to_tell": 1}, "on_each_pair's_order": {"agree": 1, "disagree": 0}, "mean_difference": 7.45, "mean_absolute_difference_as_percent_of_the_mean_size": 67.7, "mean_absolute_difference_in_changes_between_members_as_percent_of_their_mean_size": 70.1}, "HSE06-D3(BJ) against r²SCAN+rVV10": {"on_each_member's_sign": {"agree": 1, "disagree": 0, "too_close_to_tell": 1}, "on_each_pair's_order": {"agree": 1, "disagree": 0}, "mean_difference": -0.25, "mean_absolute_difference_as_percent_of_the_mean_size": 4.9, "mean_absolute_difference_in_changes_between_members_as_percent_of_their_mean_size": 5.1}}}, {"quantity": "the barrier to sliding out of the lower hollow, in meV per cell"}, {"quantity": "the binding energy, in meV/Å²"}, {"quantity": "the spacing in the lower hollow, in Å", "methods_and_checks": ["Plane-wave PAW DFT in VASP, for free-standing layers with static nuclei, each in its method's own structure. Any values in HSE06 or the RPA are instead single points on the r²SCAN+rVV10 structures. Each layer's type of structure is assumed, and it may never have been made in that form. r²SCAN+rVV10's steps are 10% off measured ones in bilayers and 20% in thicker stacks, for BN and dichalcogenides. It puts MoS₂'s above those of WS₂, MoSe₂ and WSe₂, where the one study of all four puts it lowest. Barriers, binding energies and gaps weren't checked against measurements, and the one wall's width that was is 51% too large. "], "members": [{"member": "BiTeBr (Br–Bi–Te from the bottom)", "r²SCAN+rVV10": 2.984, "LDA": 2.768}, {"member": "BiTeBr (Te–Bi–Br from the bottom)", "note": "Its HSE06 values are at 380 eV and 9×9 k-points, which is finer than in most cases.", "r²SCAN+rVV10": 3.148, "LDA": 2.873}], "agreement": {"margin": 0.005, "all methods": {"on_each_member's_sign": {"agree": 2, "disagree": 0}, "on_each_pair's_order": {"agree": 1, "disagree": 0}}, "LDA against r²SCAN+rVV10": {"on_each_member's_sign": {"agree": 2, "disagree": 0}, "on_each_pair's_order": {"agree": 1, "disagree": 0}, "mean_difference": -0.246, "mean_absolute_difference_as_percent_of_the_mean_size": 8.0, "mean_absolute_difference_in_changes_between_members_as_percent_of_their_mean_size": 36.0}}}, {"quantity": "the gap in the hollow that is lower in r²SCAN+rVV10, in eV", "methods_and_checks": ["Plane-wave PAW DFT in VASP, for free-standing layers with static nuclei, each in its method's own structure. Any values in HSE06 or the RPA are instead single points on the r²SCAN+rVV10 structures. Each layer's type of structure is assumed, and it may never have been made in that form. r²SCAN+rVV10's steps are 10% off measured ones in bilayers and 20% in thicker stacks, for BN and dichalcogenides. It puts MoS₂'s above those of WS₂, MoSe₂ and WSe₂, where the one study of all four puts it lowest. Barriers, binding energies and gaps weren't checked against measurements, and the one wall's width that was is 51% too large. "], "members": [{"member": "BiTeBr (Br–Bi–Te from the bottom)", "r²SCAN+rVV10": 1.848, "LDA": 1.451, "HSE06": 2.139}, {"member": "BiTeBr (Te–Bi–Br from the bottom)", "note": "Its HSE06 values are at 380 eV and 9×9 k-points, which is finer than in most cases.", "r²SCAN+rVV10": 1.221, "LDA": 1.032, "HSE06": 1.441}], "agreement": {"margin": 0.02, "all methods": {"on_each_member's_sign": {"agree": 2, "disagree": 0}, "on_each_pair's_order": {"agree": 1, "disagree": 0}}, "LDA against r²SCAN+rVV10": {"on_each_member's_sign": {"agree": 2, "disagree": 0}, "on_each_pair's_order": {"agree": 1, "disagree": 0}, "mean_difference": -0.293, "mean_absolute_difference_as_percent_of_the_mean_size": 19.1, "mean_absolute_difference_in_changes_between_members_as_percent_of_their_mean_size": 33.2}, "HSE06 against r²SCAN+rVV10": {"on_each_member's_sign": {"agree": 2, "disagree": 0}, "on_each_pair's_order": {"agree": 1, "disagree": 0}, "mean_difference": 0.255, "mean_absolute_difference_as_percent_of_the_mean_size": 16.7, "mean_absolute_difference_in_changes_between_members_as_percent_of_their_mean_size": 11.3}}}]}